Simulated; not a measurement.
{"formula": "Yb(OH)3", "space_group": "R-3", "property": "magnetic ground state among collinear orders", "method": {"name": "r²SCAN", "program": "dft", "known_error": "On compounds of Ce, Yb and the actinides in our tests, it told rightly whether a magnet has a net moment or is an antiferromagnet in 29 of 41, and gave moments to 30 of 43 that have no magnetic order. Its competing phases and elements may have used any of our builds. Put on one zero, their energies agreed within 0.13 meV per atom in nine of ten, but about one magnetic run in fifty ended in another state."}, "notes": ["The moments are spins alone, and a site's is that within a sphere whose radius is about 0.4 of its atom's shortest bond.", "A label such as Yb1 counts that element's sites, in the structure's order.", "The values with spin–orbit coupling rest on a further run, with no atom moved and the spins started along c. All the others leave it out.", "r²SCAN binds trivalent Yb too weakly, by about 0.6 eV for each Yb atom beyond its usual error, and divalent YbCl₂ by 0.4, in our tests against measurement. It also puts Yb's filled 4f levels too high, which narrows the gap of a compound of divalent Yb or closes it.", "Beside the open 4f shell of trivalent Ce, Eu or Yb, the gap in r²SCAN usually opens at the 4f levels, and was 4 to 8 times too narrow in our tests on five oxides.", "With spin–orbit coupling a gap in r²SCAN is usually too narrow, so it needn't be nearer the real one than the gap without."], "caution": "Some of these results are doubtful; see the notes after them.", "values": {"magnetic_order": "ferromagnetic", "kind_of_order_is_decided_in_this_method": false, "net_moment_μB_per_formula_unit": 1.0, "magnetisation_T": 0.17, "site_moments_μB": {"Yb1": 0.93, "Yb2": 0.94}, "with_spin_orbit": {"sizes_of_spin_moments_μB": {"Yb": 0.87}, "net_spin_moment_μB_per_formula_unit": 0.92}, "without_it_on_the_same_k_points": {"sizes_of_spin_moments_μB": {"Yb": 0.94}, "net_spin_moment_μB_per_formula_unit": 1.0}, "list_of_orders": [{"order": "parallel spins", "energy_meV_per_magnetic_atom": 0}, {"order": "spins opposed in 1/3 of the Yb1–Yb2 pairs at 4.10 Å and 1/3 of the Yb2–Yb2 pairs at 4.10 Å", "energy_meV_per_magnetic_atom": 0.3}, {"order": "spins opposed in none of the Yb1–Yb2 pairs at 4.10 Å and all of the Yb2–Yb2 pairs at 4.10 Å", "energy_meV_per_magnetic_atom": 0.4}, {"order": "spins opposed in all of the Yb1–Yb2 pairs at 4.10 Å and none of the Yb2–Yb2 pairs at 4.10 Å", "energy_meV_per_magnetic_atom": 0.6}]}, "structure": {"cell": {"a": 11.577, "c": 7.13}, "sites": [["Yb", "3a", 0, 0, 0], ["Yb", "9e", 0.5, 0, 0], ["O", "18f", 0.0035, 0.1669, 0.1658], ["O", "18f", 0.0505, 0.2666, 0.6026], ["H", "18f", 0.0364, 0.7939, 0.9155], ["H", "18f", 0.092, 0.2274, 0.6814]], "relaxed_in": "r²SCAN", "starting_structure": "a guess, made by putting other elements into another crystal's structure, and relaxing or resizing it with learned potentials"}, "ground_state": {"method": "r²SCAN", "program": "dft", "energy_above_hull_meV_per_atom": 0}, "notes_on_the_results": {"notes": ["By their coarse meshes of k-points, the list's energies can be several meV off.", "The lowest orders that were compared lie within 1 meV per magnetic atom of each other, so in this method the crystal would order only below about 10 K, if at all, unless other pairs of spins couple more strongly.", "Learned potentials relaxed some other structures of this formula and put them higher, and DFT didn't calculate them, so one may still be lower.", "The magnetic order is undecided, since the lowest states are too close to rank with confidence. One of them has opposed spins and no net moment, and the values are for another.", "This is the lowest state found from nine collinear starts. The list's distances and energies, per Yb, are from rougher runs with fewer k-points, on the structure relaxed from parallel spins. With the full k-points, and relaxed only where that promised a gain, the best other state lies 0.3 meV per Yb higher. The gap depends on the order: in r²SCAN and on the same k-points, another state, with opposed spins and no net moment, has a gap that is 0.06 eV wider. In the rougher runs, an opposed order at +0.9 meV per Yb has a gap in r²SCAN that is 0.15 eV wider than parallel spins'. The list leaves out further states, from +0.4 up."]}}